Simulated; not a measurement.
{"film": "amorphous In–Ga–Zn oxide (In:Ga:Zn = 1:2:1)", "defect": "one added H", "method": "Plane-wave PAW DFT in VASP 6.6.1, with the potentials In_d, Ga_d_GW, Zn, O and H, at 450 eV, in a periodic amorphous cell of about 72 metal atoms, made self-consistent at the one k-point (¼, ¼, ¼). Each run begins with a rough one in PBEsol, which in a charged cell gives a BRMIX warning, as it starts from neutral atoms. Every run is a single point at a structure that r²SCAN relaxed in our DFT code, in a cell that a learned potential had quenched. A defect's structure is a minimum from a search about one site. It needn't be the lowest there, nor its charge the stable one. The cell has one defect for about 100 O, and a uniform background cancels any charge. Its O are matched to the perfect film's by the least movement, which also names any vacant site, and a distance from the defect is from the nearest of that site and its H. r²SCAN and LAK are meta-GGAs, and HSE06 is a screened hybrid. A quadrupole coupling, as NMR sees it, is C_Q = eQV_zz/h, where V_zz is the largest principal value in size of the electric field gradient at the nucleus, with the atoms at rest and no spin. η is that tensor's asymmetry, from 0 to 1, and near 1 the sign of C_Q means little. Q is 2.85783 for ²H, −25.58 for ¹⁷O, 772 for ¹¹⁵In, 107 for ⁷¹Ga and 122 for ⁶⁷Zn, in mb (Pyykkö, Mol. Phys. 116, 1328, 2018), the last good to 8%. The cores are frozen, so their polarisation is left out. The atoms described are any H, any hydroxyl's O, the nearest metal to any H on metal and, where electrons are trapped, the nearby metal or pair of metals whose spheres gain most s electrons in r²SCAN. Beside an H, those must also match the metals that hold the electrons in our DFT code. If that leaves no O or no metal, the most changed one is added, which is that within 4 Å whose 1s level the defect moves most, up or down. In, Ga and Zn count as bonded to O within 2.65, 2.35 and 2.5 Å, and to H within 2.45, 2.2 and 2.25, and H to O within 1.3.", "film's_making": "The film is modelled by 8 cubic, periodic and stoichiometric cells of 171 atoms, with no surface and no hydrogen of their own. A learned potential cooled each from a melt, at 10 K/ps from 1,900 to 700 K, at no pressure. r²SCAN relaxed the cells to zero pressure, though a cube keeps a shear stress of about 1 GPa, and aged them: it put a vacancy (neutral, and +2) or a proton at each O, or a hydride beside each metal atom, relaxed, undid that and relaxed again, and kept any form that was over 0.04 eV lower with no O–O or metal–metal bond. A wider search can still find lower ones. A sputtered or ALD film isn't made so, and its structure may differ.", "known_errors": "Against PySCF's r²SCAN with all electrons in 11 small molecules, the gradients at In, Ga and Zn were on average 10 to 12% too small with the usual potentials, and 2 to 4% with semicore ones, which free the next s and p shells. With either they were about 4% too small at O, and 3% too large at H. In four cells of amorphous InGaZnO₄, semicore potentials raised In's by 10%, Ga's by 9% and Zn's by 4%. No value here is corrected for that. In five defects' cells with the usual potentials, a cutoff of 600 eV or four k-points moved an element's in r²SCAN by under 1% on average. No larger cell was tried, and no second code has repeated a film.", "lab_check": "Against seven measured couplings of Zn, Ga and O in crystalline oxides and hydroxides, r²SCAN's median miss was 20%, which misses our bar of 15%, LAK's 20% and HSE06's 18%. r²SCAN's were 20 to 26% too small at three Ga, 43% at the one Zn, and up to 17% too large at three O. With semicore potentials, which we tried afterwards, its median miss was 18%. We found none at In or H, or in a film.", "series": "Quadrupole couplings: added H atoms in amorphous In–Ga–Zn oxide (In:Ga:Zn = 1:2:1)", "cell": {"name": "cell 4, site 81", "atoms_with_no_defect": "In18 Ga36 Zn18 O99", "side_Å": 12.97, "film's_density_g/cm³": 5.66}, "charge": "+1", "hydrogen_is": "a hydroxyl", "atoms_within_4_Å_of_the_defect_or_described_below,_by_their_numbers_in_this_cell,_xyz_in_Å": "H 171: 0.00 0.00 0.00; O 158: 0.45 -0.28 0.82; O 105: -0.07 1.17 -1.75; Ga 26: 1.21 1.19 1.69; Zn 62: 1.82 -1.95 0.04; In 8: -0.78 -1.72 1.96; O 138: 2.43 -0.51 -1.22; O 81: -0.03 2.48 1.21; Ga 37: 1.83 1.12 -1.77; In 7: -1.05 2.72 -0.65; O 107: -2.57 -1.27 0.94; O 163: 0.07 -3.02 0.44; O 162: -2.76 1.53 -0.13; Ga 40: -0.86 0.53 -3.32; O 96: 2.14 2.70 -0.79; O 120: -1.80 0.28 3.10; O 150: 3.03 1.11 1.62; In 15: -3.30 0.73 1.66; O 97: 0.90 1.44 3.51; O 164: -2.02 -2.80 -1.85", "nuclei": [{"nucleus": "²H of atom 171", "is": "a hydroxyl's H", "neighbours_(and_how_many_O_each_metal_has)": "nearest O at 0.977 and 2.11 Å; its O has Ga at 1.87 Å (4 O), In at 2.21 Å (6 O), Zn at 2.30 Å (5 O)", "C_Q_MHz": {"r²SCAN": 0.261, "LAK": 0.261, "HSE06": 0.262}, "η": {"r²SCAN": 0.06, "LAK": 0.06, "HSE06": 0.06}}, {"nucleus": "¹⁷O of atom 158", "is": "a hydroxyl's O", "neighbours_(and_how_many_O_each_metal_has)": "Ga at 1.87 Å (4 O), In at 2.21 Å (6 O), Zn at 2.30 Å (5 O); H at 0.977 Å", "from_the_defect_Å": 0.98, "in_the_perfect_film": "Ga at 1.77 Å (4 O), Zn at 2.01 Å (5 O), In at 2.06 Å (6 O)", "moved_from_there_Å": 0.23, "in_the_perfect_film_in_r²SCAN": {"C_Q_MHz": 4.33, "η": 0.89}, "C_Q_MHz": {"r²SCAN": -6.29, "LAK": -6.54, "HSE06": -6.29}, "η": {"r²SCAN": 0.82, "LAK": 0.75, "HSE06": 0.86}}, {"nucleus": "⁷¹Ga of atom 26", "is": "the most changed metal within 4 Å", "neighbours": "O at 1.83, 1.85, 1.87 and 1.87 Å; nearest metal Zn at 2.87 Å", "from_the_defect_Å": 2.39, "in_the_perfect_film": "O at 1.77, 1.86, 1.89 and 1.90 Å; nearest metal Zn at 2.91 Å", "moved_from_there_Å": 0.13, "in_the_perfect_film_in_r²SCAN": {"C_Q_MHz": 24.4, "η": 0.67}, "C_Q_MHz": {"r²SCAN": 22.7, "LAK": 22.6, "HSE06": 23.3}, "η": {"r²SCAN": 0.67, "LAK": 0.69, "HSE06": 0.69}}], "other_atoms_within_4_Å": {"columns": "the atom (and its neighbours), its distance from the defect in Å, C_Q in MHz in the perfect film in r²SCAN, the same here in r²SCAN, LAK and HSE06, and η here in r²SCAN", "rows": ["O 105 (InGa2) 2.11 6.02 4.59 4.19 4.82 0.20", "Zn 62 (5 O) 2.67 22.0 15.0 15.3 15.3 0.90", "In 8 (6 O) 2.72 227 234 233 246 0.35", "O 138 (Ga2Zn) 2.76 5.62 5.91 5.54 6.10 0.73", "O 81 (In3Ga) 2.76 2.93 -3.18 -3.03 -3.29 0.90", "Ga 37 (4 O) 2.78 -14.2 14.3 14.3 15.1 0.76", "In 7 (6 O) 2.99 157 134 132 142 0.31", "O 107 (In3Ga) 3.02 1.69 1.58 1.51 1.65 0.19", "O 163 (In2GaZn) 3.05 2.47 2.42 2.27 2.58 0.30", "O 162 (In2Ga) 3.16 4.50 4.58 4.26 4.78 0.39", "Ga 40 (4 O) 3.47 12.1 10.9 11.0 11.6 0.83", "O 96 (InGa2) 3.53 5.76 5.65 5.39 5.79 0.39", "O 120 (In4) 3.60 2.26 2.16 1.97 2.34 0.62", "O 150 (InGa2) 3.61 5.77 5.93 5.59 6.12 0.65", "In 15 (5 O) 3.77 184 -182 -181 -189 0.97", "O 97 (In2GaZn) 3.90 -1.43 -1.91 -1.85 -1.96 0.55", "O 164 (In2Ga) 3.92 5.19 5.14 4.61 5.46 0.63"]}, "run_times": ["r²SCAN ground state, with core levels and field gradients, in VASP, 2 runs (171 to 172 atoms): 902 to 1,137 s each on 16 vCPUs (AMD EPYC).", "LAK ground state, with core levels and field gradients, in VASP (172 atoms): 1,000 s on 16 vCPUs (AMD EPYC).", "HSE06 ground state, with core levels and field gradients, in VASP (172 atoms): 2,534 s on 16 vCPUs (AMD EPYC)."]}